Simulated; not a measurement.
{"material": "amorphous SiO₂/largely crystalline HfO₂ with an oxide layer of 75% Na and 25% Sn", "family": "dipole layers between amorphous silica and largely crystalline hafnia", "design": {"dopant": "Sn", "codopant": "Na", "share": 75}, "added_cations_1e14_per_cm2": {"Na": 5.44, "Sn": 1.81}, "method": "Learned potentials made this structure. NEP89 quenched the two films, and PET-MAD relaxed them, and then, with every mass set to 25 u, melted the middle of the stack at 5000 K, held it at 3200 K for 4.5 ps, cooled it to 1400 K in 9 ps and then to 100 K, and relaxed it. r²SCAN at 500 eV (PAW, Γ point, dipole correction) then relaxed it for up to 12 steps, towards 0.12 eV/Å. Atoms tagged 0 stayed where the potentials put them, and those tagged 2 moved as one body. The undoped stacks' and crystalline oxides' values were calculated beforehand in the DFT code, with the same PAW files. A threshold shift is the vacuum step of a blank, which is the same stack with a layer of HfO₂, less this stack's.", "check_against_measurements": "This method missed its check: for six elements, differences between mean shifts were 0.32 V off, where 0.25 was allowed and predicting no change gives 0.44. That supports a large change's direction, and not its size. The other quantities are unchecked. No measured shift was compared for Na. No measured shift was compared for Sn.", "limits": "There is no silicon channel, gate metal or fixed charge, and the layer was put at the interface by hand. The potentials have no explicit long-range electrostatics. PET-MAD's energies favour large dipoles more than r²SCAN's do, so it probably exaggerates differences between layers. The slab's free faces can set its gap. The melt's height is fixed by an assumed volume for each oxide, which the added thickness mostly repeats.", "note": "This is one small glass. Its step scatters from glass to glass by 0.6 to 1.2 V, depending on the layer, so only the mean of many is a prediction. A state's shares are as the DFT code divides it among the atoms, and another division would give other shares.", "zero_of_the_shifts": "The blank only adds HfO₂ to HfO₂, which should shift nothing, yet its vacuum step lies 0.26 ± 0.05 V from that of the stack with no layer, for an unknown cause. So the zero of these shifts is unsure by about that much, and those from the blank were mostly more negative than the measured ones.", "threshold_shift_of_all_cells_V": {"mean": -1.238, "standard_error": 0.077, "cells": 121, "mean_from_the_stack_with_no_layer": -0.966}, "r2SCAN": {"vacuum_step_hafnia_less_silica_eV": -0.537, "slab_gap_eV": 2.344, "highest_filled_state_shares": {"O": 0.94, "Si": 0.05, "Hf": 0.0, "Sn": 0.0, "Na": 0.01}, "lowest_empty_state_shares": {"O": 0.56, "Si": 0.04, "Hf": 0.0, "Sn": 0.39, "Na": 0.01}, "threshold_shift_V": -0.197, "largest_force_left_eV_per_angstrom": 0.108, "dopants": {"Na": {"effective_coordination_number": 4.42, "oxygen_bond_angstrom": 2.419, "share_of_its_oxygens_on_Si": 0.54, "share_of_its_oxygens_on_Hf": 0.62}, "Sn": {"effective_coordination_number": 4.4, "oxygen_bond_angstrom": 1.979, "share_of_its_oxygens_on_Si": 0.67, "share_of_its_oxygens_on_Hf": 0.33}}, "Si_O_Si_bridges": 42, "oxygens_on_one_Si": 13, "O_O_bonds": 0}, "structure_from_the_learned_potentials": {"cell_angstrom": [10.5, 10.5, 28.0], "elements": "O O Si O O O O O O O Si O O O Si Si O O Si Si O O Si Si O O Si O Si Si O Si Si Si Si Si O Si Si O Si O Si O O O O O Si O O O O O O Si O O O O O O O Si O O Si O O O O O O Hf Hf Hf O O O Hf O O O O O Hf O O O Hf Hf Hf O O O Hf O O O O O Hf O O O O O O O Hf O O O O Hf O Hf O O Hf Hf O O O Hf O O O O O Hf O Hf Hf Hf Hf O Hf O O O Hf O Hf Sn O O Na O Sn Na O Na O Na Na O Na O", "tags": "101000101101001011110110100000111000111111111010111100001000001000010111221122212111221111121222212112122121221211111212211122222221111211122221111111111111111", "positions_angstrom": [[8.429, 8.563, 9.912], [10.096, 2.97, 5.93], [0.353, 9.975, 11.22], [10.276, 7.886, 8.054], [8.275, 9.634, 7.41], [0.673, 5.413, 7.172], [8.46, 5.384, 10.052], [6.567, 9.819, 5.265], [1.194, 6.316, 9.61], [1.017, 0.4, 12.478], [7.968, 6.648, 6.279], [8.001, 3.74, 13.046], [10.433, 0.871, 7.475], [6.603, 4.826, 8.271], [5.646, 9.086, 12.745], [10.237, 1.318, 5.92], [0.513, 8.465, 11.576], [9.957, 1.183, 14.629], [0.627, 0.189, 14.086], [1.835, 5.219, 10.706], [8.426, 7.992, 5.423], [3.6, 1.762, 10.81], [7.451, 3.143, 11.688], [3.906, 7.888, 7.829], [3.288, 6.248, 10.966], [9.047, 0.356, 5.296], [1.273, 0.52, 8.306], [5.052, 3.951, 6.45], [8.095, 9.594, 5.797], [8.754, 8.41, 8.362], [6.357, 4.104, 10.877], [4.5, 7.209, 10.582], [3.077, 2.62, 9.512], [2.573, 0.771, 5.766], [4.541, 2.48, 6.9], [5.128, 10.182, 5.93], [2.034, 0.582, 14.903], [9.909, 2.654, 15.33], [7.916, 9.834, 10.794], [7.13, 9.232, 12.081], [6.831, 5.26, 9.814], [4.814, 7.861, 12.056], [1.157, 4.867, 13.938], [2.795, 4.103, 9.963], [1.828, 5.037, 12.43], [2.347, 10.496, 7.202], [6.604, 1.833, 12.069], [4.578, 6.407, 7.68], [9.483, 4.048, 9.903], [0.332, 4.339, 10.685], [5.942, 6.545, 10.194], [8.643, 2.86, 10.622], [7.896, 7.128, 7.848], [5.435, 1.147, 6.612], [3.135, 2.264, 6.104], [9.962, 4.317, 6.892], [6.781, 0.088, 9.863], [4.354, 2.448, 8.507], [2.32, 7.533, 7.59], [6.473, 6.124, 5.922], [8.878, 5.3, 6.169], [1.109, 0.936, 5.085], [4.159, 8.305, 9.404], [0.96, 6.769, 8.066], [9.624, 3.639, 8.339], [4.681, 8.892, 6.816], [5.628, 5.337, 7.073], [1.801, 1.979, 8.814], [3.78, 10.468, 5.006], [9.291, 0.069, 11.18], [2.393, 4.567, 14.942], [0.996, 10.243, 9.696], [5.802, 5.811, 20.983], [7.056, 2.309, 22.564], [5.201, 2.136, 18.728], [5.678, 9.416, 18.7], [8.525, 5.813, 21.17], [5.802, 2.31, 20.982], [5.764, 0.56, 22.939], [6.322, 7.253, 15.32], [5.763, 7.566, 22.939], [4.356, 0.495, 19.384], [3.951, 2.353, 17.046], [8.367, 3.08, 15.688], [0.51, 4.062, 22.931], [9.641, 7.562, 21.457], [5.758, 7.593, 17.265], [3.708, 5.653, 17.696], [6.086, 4.613, 16.657], [2.984, 0.632, 16.675], [0.049, 7.642, 15.605], [7.059, 9.308, 22.564], [10.308, 6.173, 17.218], [3.277, 2.312, 21.179], [5.805, 9.307, 20.981], [9.639, 4.062, 21.456], [0.51, 0.561, 22.932], [4.656, 7.652, 19.367], [8.526, 9.311, 21.171], [6.725, 5.867, 14.024], [4.353, 6.474, 15.358], [4.389, 7.564, 21.469], [4.135, 9.585, 17.117], [8.206, 7.56, 22.987], [2.951, 4.062, 22.991], [10.092, 8.984, 17.226], [5.763, 4.064, 22.94], [1.809, 4.003, 18.704], [8.204, 4.062, 22.983], [1.802, 9.31, 22.564], [9.838, 4.034, 19.32], [0.509, 7.562, 22.932], [8.312, 7.467, 15.886], [0.362, 6.261, 14.156], [5.571, 5.866, 18.754], [6.513, 0.935, 18.031], [0.532, 2.49, 18.804], [0.553, 5.806, 20.975], [0.126, 9.197, 14.342], [1.803, 5.809, 22.563], [7.058, 5.812, 22.564], [1.731, 0.502, 18.127], [7.522, 5.961, 18.624], [9.99, 0.576, 19.324], [9.64, 0.562, 21.458], [3.274, 9.314, 21.178], [2.95, 0.562, 22.994], [3.275, 5.813, 21.177], [0.549, 2.31, 20.977], [8.206, 0.56, 22.986], [4.391, 0.562, 21.47], [1.934, 7.632, 18.56], [8.545, 7.477, 17.924], [3.486, 7.557, 17.058], [0.637, 9.345, 18.86], [4.391, 4.064, 21.467], [5.001, 3.551, 14.413], [4.063, 4.482, 16.019], [4.949, 4.043, 19.358], [0.552, 9.307, 20.976], [8.523, 2.311, 21.17], [1.804, 2.311, 22.563], [2.949, 7.562, 22.992], [0.9, 5.785, 18.85], [6.909, 4.021, 14.709], [0.026, 2.507, 16.837], [4.711, 10.367, 12.399], [3.126, 1.57, 13.084], [7.575, 9.05, 18.575], [5.362, 0.954, 10.885], [9.592, 6.821, 11.573], [0.142, 3.634, 14.267], [8.576, 0.343, 17.386], [5.822, 8.864, 14.309], [8.367, 4.17, 17.656], [4.514, 5.343, 12.908], [9.959, 7.56, 19.413], [2.029, 7.743, 13.021], [2.002, 7.922, 15.844]]}, "structure_after_r2SCAN": {"cell_angstrom": [10.5, 10.5, 28.0], "elements": "O O Si O O O O O O O Si O O O Si Si O O Si Si O O Si Si O O Si O Si Si O Si Si Si Si Si O Si Si O Si O Si O O O O O Si O O O O O O Si O O O O O O O Si O O Si O O O O O O Hf Hf Hf O O O Hf O O O O O Hf O O O Hf Hf Hf O O O Hf O O O O O Hf O O O O O O O Hf O O O O Hf O Hf O O Hf Hf O O O Hf O O O O O Hf O Hf Hf Hf Hf O Hf O O O Hf O Hf Sn O O Na O Sn Na O Na O Na Na O Na O", "tags": "101000101101001011110110100000111000111111111010111100001000001000010111221122212111221111121222212112122121221211111212211122222221111211122221111111111111111", "positions_angstrom": [[8.384, 8.599, 9.892], [10.096, 2.97, 5.93], [0.331, 10.012, 11.196], [10.276, 7.886, 8.054], [8.275, 9.634, 7.41], [0.673, 5.413, 7.172], [8.464, 5.367, 10.064], [6.567, 9.819, 5.265], [1.174, 6.352, 9.61], [0.991, 0.525, 12.385], [7.968, 6.648, 6.279], [8.066, 3.883, 12.924], [10.433, 0.871, 7.475], [6.603, 4.826, 8.271], [5.624, 9.153, 12.721], [10.237, 1.318, 5.92], [0.499, 8.512, 11.588], [9.883, 1.379, 14.498], [0.573, 0.387, 13.988], [1.856, 5.261, 10.666], [8.426, 7.992, 5.423], [3.646, 1.91, 10.845], [7.513, 3.138, 11.644], [3.906, 7.888, 7.829], [3.305, 6.282, 10.892], [9.047, 0.356, 5.296], [1.273, 0.52, 8.306], [5.052, 3.951, 6.45], [8.095, 9.594, 5.797], [8.754, 8.41, 8.362], [6.374, 4.004, 10.788], [4.527, 7.24, 10.559], [3.082, 2.661, 9.504], [2.573, 0.771, 5.766], [4.541, 2.48, 6.9], [5.128, 10.182, 5.93], [1.967, 0.82, 14.807], [9.849, 2.853, 15.184], [7.892, 9.883, 10.76], [7.099, 9.283, 12.038], [6.839, 5.238, 9.815], [4.779, 7.942, 12.013], [1.156, 5.017, 13.853], [2.779, 4.164, 9.852], [1.885, 5.085, 12.379], [2.347, 10.496, 7.202], [6.687, 1.848, 12.134], [4.578, 6.407, 7.68], [9.511, 4.054, 9.904], [0.364, 4.352, 10.673], [5.955, 6.518, 10.231], [8.709, 2.828, 10.6], [7.896, 7.128, 7.848], [5.435, 1.147, 6.612], [3.135, 2.264, 6.104], [9.962, 4.317, 6.892], [6.771, 0.194, 9.858], [4.354, 2.448, 8.507], [2.32, 7.533, 7.59], [6.473, 6.124, 5.922], [8.878, 5.3, 6.169], [1.109, 0.936, 5.085], [4.205, 8.331, 9.378], [0.96, 6.769, 8.066], [9.624, 3.639, 8.339], [4.681, 8.892, 6.816], [5.628, 5.337, 7.073], [1.816, 1.961, 8.844], [3.78, 10.468, 5.006], [9.274, 0.101, 11.139], [2.347, 4.747, 14.916], [0.982, 10.222, 9.669], [5.863, 6.124, 20.796], [7.118, 2.622, 22.378], [5.284, 2.427, 18.586], [5.681, 9.704, 18.494], [8.586, 6.126, 20.983], [5.863, 2.622, 20.796], [5.826, 0.873, 22.752], [6.353, 7.272, 15.22], [5.824, 7.878, 22.752], [4.4, 0.795, 19.196], [4.015, 2.662, 16.903], [8.322, 3.324, 15.538], [0.571, 4.374, 22.744], [9.702, 7.874, 21.271], [5.709, 7.883, 17.078], [3.719, 5.963, 17.544], [6.146, 5.115, 16.334], [3.017, 0.96, 16.524], [0.055, 7.829, 15.433], [7.12, 9.62, 22.378], [10.364, 6.413, 17.066], [3.338, 2.625, 20.992], [5.866, 9.619, 20.794], [9.7, 4.374, 21.27], [0.572, 0.873, 22.745], [4.685, 7.974, 19.207], [8.588, 9.623, 20.984], [6.713, 6.049, 13.723], [4.298, 6.671, 15.151], [4.45, 7.877, 21.282], [4.099, 9.877, 16.928], [8.267, 7.872, 22.801], [3.012, 4.374, 22.804], [10.129, 9.23, 17.04], [5.824, 4.376, 22.753], [1.856, 4.256, 18.467], [8.265, 4.374, 22.796], [1.862, 9.623, 22.378], [9.908, 4.359, 19.134], [0.57, 7.874, 22.745], [8.342, 7.6, 15.734], [0.344, 6.41, 13.996], [5.602, 6.21, 18.596], [6.54, 1.226, 17.821], [0.548, 2.771, 18.631], [0.614, 6.118, 20.788], [0.035, 9.409, 14.23], [1.864, 6.122, 22.376], [7.119, 6.124, 22.377], [1.768, 0.813, 17.959], [7.548, 6.274, 18.433], [10.027, 0.868, 19.134], [9.701, 0.875, 21.272], [3.335, 9.626, 20.992], [3.011, 0.874, 22.807], [3.336, 6.126, 20.99], [0.61, 2.622, 20.79], [8.267, 0.872, 22.799], [4.452, 0.875, 21.283], [1.969, 7.945, 18.324], [8.592, 7.789, 17.765], [3.488, 7.841, 16.806], [0.674, 9.633, 18.672], [4.452, 4.376, 21.281], [4.97, 3.733, 14.313], [4.052, 4.724, 15.918], [5.023, 4.358, 19.141], [0.612, 9.619, 20.79], [8.584, 2.623, 20.984], [1.864, 2.623, 22.376], [3.01, 7.874, 22.805], [0.984, 6.049, 18.673], [6.884, 4.231, 14.494], [-0.026, 2.75, 16.685], [4.701, 10.45, 12.388], [3.05, 1.843, 13.02], [7.576, 9.342, 18.353], [5.392, 1.07, 10.926], [9.541, 6.852, 11.774], [0.136, 3.789, 14.126], [8.609, 0.646, 17.202], [5.81, 8.927, 14.277], [8.551, 4.625, 17.364], [4.404, 5.555, 12.902], [10.011, 7.865, 19.23], [2.127, 7.967, 13.005], [2.015, 8.134, 15.559]]}, "run_times": ["melt and quench of 2 cells with the learned potential PET-MAD, 64 runs (159 atoms): 3,221 to 5,228 s each on 4 vCPUs (AMD EPYC, Intel Xeon).", "r²SCAN relaxation, 124 runs (159 atoms): 97 to 925 s each on 16 vCPUs (AMD EPYC, Intel Xeon).", "HSE06 single point, 4 runs (159 atoms): 355 to 766 s each on 16 vCPUs (AMD EPYC, Intel Xeon)."]}